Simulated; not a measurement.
{"formula": "Fe2C", "space_group": "Pnnm", "property": "surface energy and work function", "of": {"face": "(0 1 0)", "termination": "Fe, with C at 0.76 Å beneath it as cut"}, "method": {"name": "r²SCAN on a slab", "program": "dft", "known_error": "In our r²SCAN tests on four faces of Fe and Ni, work functions were 0.25 to 1.0 eV too low, and Fe's mean surface energy matched measurement; other magnets' are untested."}, "notes": ["The slab was started in the crystal's magnetic order, and no other was tried at the face.", "The surface stress is rough: in our test on one face of a metal, it went from 0.8 to 1.9 N/m with the mesh and the thickness.", "The moments are sizes, for each element's outermost atoms, however deep those lie. Each is within a sphere whose radius is about 0.4 of its atom's shortest bond, so a change in that bond at the face changes the value by that alone.", "The cut breaks 67.8 Fe–Fe (2.68 to 2.78 Å) and 17.0 Fe–C (1.95 Å) bonds per nm², for the two new faces together.", "The slab is bare and stoichiometric. A learned potential (PET-OMat) chose its cut and starting positions, from which r²SCAN relaxed it. A reconstruction may have been missed, and no other thickness was tried.", "The remaining notes are on the crystal's structure and ground state.", "r²SCAN puts the magnetic metals Cr, Fe and Co too low in energy beside many of their compounds, so one that has been made can seem unstable, most of all where that element is among its competing phases.", "r²SCAN can give a metal moments that are too large, or that the real one lacks, and can choose the wrong order."], "caution": "The crystal's structure or ground state is in some doubt; see the notes after the results.", "values": {"surface_energy_J_per_m2": 2.5, "work_function_eV": 3.89, "tensile_surface_stress_averaged_over_directions_N_per_m": 2.0, "outer_atoms_move_out_from_slab_middle_A": {"Fe": -0.17}, "moment_within_spheres_of_topmost_atoms_μB": {"Fe": 2.3}, "their_moment_within_spheres_in_the_crystal_μB": {"Fe": 1.94}}, "structure": {"cell": {"a": 4.215, "b": 4.815, "c": 2.798}, "sites": [["Fe", "4g", 0.2492, 0.3419, 0], ["C", "2a", 0, 0, 0]], "relaxed_in": "r²SCAN", "starting_structure": "a calculated one from the Materials Project", "slab": {"atoms": 18, "thickness_A": 14.4, "surface_cell": {"a": 2.8, "b": 4.21, "gamma": 90.0}}}, "ground_state": {"method": "r²SCAN", "program": "dft", "energy_above_hull_meV_per_atom": 199, "magnetic_order": "ferromagnetic", "kind_of_order_is_decided_in_this_method": false}, "notes_on_the_results": {"notes": ["The remaining notes are on the crystal's structure and ground state.", "The magnetic order is undecided, since the lowest states are too close to rank with confidence."]}, "run_times": {"this_property": ["The learned potential PET-OMat, first guess at the structure, which DFT may not use (6 atoms): 9 s on 4 vCPUs (Intel Xeon).", "The learned potential PET-OMat, screening and relaxations of candidate slabs, 3 runs (at most 96 atoms): from 28 s (1 face) to 3.0 min (14 faces) on 16 vCPUs (Intel Xeon), summing to 4.1 min.", "r²SCAN relaxation in a fixed cell, 3 runs (spin-polarised, cell with vacuum): from 42 s (24 atoms, 78 k-points, 5 steps) to 57 s (30 atoms, 64 k-points, 5 steps) on 16 vCPUs (AMD EPYC), summing to 2.5 min.", "r²SCAN single point, 3 runs (spin-polarised): from 16 s (6 atoms, 3,640 k-points) to 1.7 min (30 atoms, 132 k-points, cell with vacuum) on 16 vCPUs (AMD EPYC), summing to 2.8 min.", "r²SCAN single point, 3 runs (spin-polarised): from 61 s (6 atoms, 3,780 k-points) to 2.1 min (24 atoms, 180 k-points, cell with vacuum) on 4 vCPUs, summing to 5.1 min.", "Together these used 2.8 vCPU-hours.", "These runs were for 3 cuts of its faces together."]}}